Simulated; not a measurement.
{"formula": "SrYPt4Si4", "space_group": "P4mm", "property": "optical response and colour of a metal", "method": {"name": "r²SCAN", "program": "dft", "known_error": "In our tests on 21 metals, its reflectance near 633 nm missed the measured one by 4 percentage points in the median, but by 19 to 28 in copper, TiN and AuAl₂, and in an earlier test by 38 in VN."}, "notes": ["The spectrum is that of independent particles, without local fields or spin–orbit coupling. The free electrons' damping isn't calculated, but taken as 0.1 eV. The transitions between bands are smeared by 0.1 eV, and their lifetimes, which would smooth peaks and dips, are left out.", "A reflectance is a flat surface's at normal incidence, and the colour is that of its mirror reflection in daylight. They and ε are means over polarisations. The film is free-standing and has that mean ε, and the sunlight is AM1.5G. The sphere is far smaller than the wavelength, and a value for a range is a mean over photon energy. The dip is the lowest clear local minimum from 390 to 750 nm, and its place is only rough.", "The lowest plasmon is taken as the first energy at which ε₁ rises through zero with an ε₂ under 2, or under 5 if that zero is sharp. The strongest peak of energy loss can lie far higher. Over 8 eV ε₁ often grazes zero, so the plasmon can be many eV wide, and another zero could have counted. Its energy hasn't been tested against measurement."], "values": {"unscreened_plasma_energy_of_free_electrons_eV": 4.74, "least_unscreened_plasma_energy_over_polarisations_eV": 2.08, "polarisation_of_plasmon_and_onset": "across c", "lowest_plasmon_eV": 17.28, "interband_onset_eV": null, "reflectance_percent": {"450 nm": 33, "550 nm": 52, "633 nm": 57, "650 nm": 59}, "permittivity_at_633_nm": {"ε1": -5.9, "ε2": 10}, "dip_in_reflectance": {"wavelength_nm": 430, "reflectance_percent": 33}, "interband_ε2": {"0.5 eV": 49, "0.75 eV": 50, "1 eV": 39, "1.25 eV": 27, "1.5 eV": 16, "2 eV": 9.7, "3 eV": 8.1, "5 eV": 7.3}, "plasmonic_quality_−ε1/ε2_at_633_nm": 0.57, "colour_CIELAB": {"L*": 77, "a*": -2, "b*": 18, "C*": 18}, "sunlight_absorbed_by_an_opaque_piece_percent": 39, "daylight_through_a_10_nm_film_percent": 41, "width_of_hyperbolic_range_eV": 0.0, "absorption_of_a_small_sphere_in_water_um2_per_um3": {"400 to 700 nm": 26, "700 to 1350 nm": 5.7}, "mean_interband_ε2_from_800_to_2500_nm": 36}, "structure": {"cell": {"a": 4.23, "c": 9.909}, "sites": [["Sr", "1a", 0, 0, 0], ["Y", "1b", 0.5, 0.5, 0.4893], ["Pt", "1a", 0, 0, 0.3745], ["Pt", "1b", 0.5, 0.5, 0.1283], ["Pt", "2c", 0.5, 0, 0.7404], ["Si", "1a", 0, 0, 0.6147], ["Si", "1b", 0.5, 0.5, 0.8731], ["Si", "2c", 0.5, 0, 0.2514]], "relaxed_in": "r²SCAN", "starting_structure": "a calculated one, made by putting other elements into a structure from the Materials Project or the Crystallography Open Database and relaxing it with the learned potential PET-OMat"}, "ground_state": {"method": "r²SCAN", "program": "dft", "energy_above_hull_meV_per_atom": 15, "magnetic_order": "none"}, "notes_on_the_results": {"notes": ["The free electrons' plasma energy is 4.74 eV (5.6 across c and 2.1 along c). The plasmon is given for light polarised across c, where the crystal conducts best. That polarisation's ε₁ first rises through zero at 2.66 eV, but with an ε₂ of 7.5 that is too damped to count as a plasmon. The lowest zero that is sharp, or has little loss, is the plasmon at 17.28 eV.", "Up to 8 eV, the mean ε₂ of the transitions between bands has a local peak of 9.6 at 3.2 eV. For light polarised across c, the ε₂ of the transitions between bands is already over 1 at 0.3 eV, the lowest energy that is looked at, so no onset is given. A clear window, in which it stays under 1 just above the plasmon, is looked for only where the plasmon lies under 5 eV.", "At 633 nm, by axis, ε is −3.3 + 9.8i across c and −11 + 11i along c. Depending on the polarisation, it reflects 50% across c and 69% along c, a contrast of 19 points.", "Between 0.5 and 5 eV, a small sphere of it in water absorbs with its most prominent peak at 2.52 eV, where its cross-section for each volume is 35 μm² per μm³ and ε is −1.3 + 5.7i for the polarisation that absorbs most. By 5 eV that cross-section has risen further, to 47. The sphere's plasmon needs ε₁ near −3.5 and a small ε₂.", "From 6.89 eV to 7.57 eV, ε₁ is negative for one polarisation and positive for another, and that is the widest of several such stretches. But to count as hyperbolic it has to be larger in size than ε₂ in both, and no such range is 0.05 eV wide. Within that stretch it comes nearest at 6.98 eV, where ε is 0.68 + 6.6i across c and −0.68 + 6.8i along c."]}, "run_times": {"this_property": ["r²SCAN single point with independent-particle optics (10 atoms, 300 k-points, 83 empty bands): 32 min on 4 vCPUs (AMD EPYC)."]}}